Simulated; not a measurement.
{"formula": "Fe2Pd6Ga", "space_group": "C2/m", "property": "orbital make-up of the electronic states", "method": {"name": "r²SCAN, with Löwdin's projections of the states", "program": "our DFT code", "known_error": "In our tests on 61 crystals, our DFT code and VASP agreed within 0.05 eV on a centre and 1 point on a share nine times in ten, but another choice of orbitals often changes a share by 10 to 60% of itself, and typically moves a centre by 0.1 eV, or by 0.3 for an early metal's d and 0.7 for a metal's p."}, "notes": ["Our DFT code projects the states on free atoms' orbitals, made orthogonal by Löwdin's method, and our own script averages over energy, so counts and shares are approximate.", "A shell's centre is the mean energy of the middle 80% of its filled states, over all its element's atoms, and its marks are the means around their 10% and 90% points. Its count includes its share of the bonds, so a formally empty shell has one too.", "Energies are from the Fermi level, and states are counted down to −12 eV, or −17 for Ga 4s and Ga 4p. A shell may have gaps between its marks, so its centre is a mean and needn't be a level. Weight in a distant band can pull a mark far out, and the centre too.", "Densities of states are of both spins, and are converged to about 5%, except beside narrow peaks and in dips. Those at the Fermi level are averaged over about 0.1 eV, so beside a steep edge they take in its tail.", "The rest of the states lies in shells that aren't named, such as most elements' outer s, or in no orbital, as between the atoms. Most metals' empty p shells aren't projected on, so their neighbours' counts and shares take in part of that weight.", "The remaining notes are on the crystal's structure and ground state.", "r²SCAN puts the magnetic metals Cr, Fe and Co too low in energy beside many of their compounds, so one that has been made can seem unstable, most of all where that element is among its competing phases.", "r²SCAN can give a metal moments that are too large, or that the real one lacks, and can choose the wrong order."], "caution": "The crystal's structure or ground state is in some doubt; see the notes after the results.", "structure": {"cell": {"a": 8.564, "b": 3.96, "c": 8.018, "beta": 108.1}, "sites": [["Fe", "4i", 0.3483, 0, 0.4384], ["Pd", "4i", 0.0228, 0, 0.3426], ["Pd", "4i", 0.3085, 0, 0.7556], ["Pd", "4i", 0.3485, 0, 0.108], ["Ga", "2a", 0, 0, 0]], "relaxed_in": "r²SCAN", "starting_structure": "a calculated one from the Alexandria database"}, "values": {"filled_shells": {"Fe 3d": {"electrons_per_atom": 6.4, "centre_eV": -3.59, "lower_mark_eV": -5.4, "upper_mark_eV": -1.0}, "Pd 4d": {"electrons_per_atom": 9.3, "centre_eV": -3.06, "lower_mark_eV": -5.1, "upper_mark_eV": -1.2}, "Ga 4s": {"electrons_per_atom": 1.2, "centre_eV": -6.85, "lower_mark_eV": -8.5, "upper_mark_eV": -1.7}, "Ga 4p": {"electrons_per_atom": 2.1, "centre_eV": -3.63, "lower_mark_eV": -5.8, "upper_mark_eV": -0.6}}, "states_at_the_fermi_level_per_eV_per_atom": 0.47, "mean_states_per_eV_per_atom_in_ranges_from_the_fermi_level": {"−1.5 to 0 eV": 0.92, "−0.3 to 0 eV": 0.54, "0 to 0.3 eV": 0.5, "0 to 1.5 eV": 0.66}, "shares_at_the_fermi_level_percent": {"Pd 4d": 38, "Fe 3d": 32, "Ga 4p": 9, "Ga 4s": 2, "the rest": 20}, "states_at_the_fermi_level_per_eV_per_atom_of_its_element": {"Fe 3d": 0.67, "Pd 4d": 0.26, "Ga 4s": 0.071, "Ga 4p": 0.36}}, "ground_state": {"method": "r²SCAN", "program": "our DFT code", "energy_above_hull_meV_per_atom": 46, "magnetic_order": "ferromagnetic", "kind_of_order_is_decided_in_this_method": false}, "notes_on_the_results": {"notes": ["Within 1.5 eV of the Fermi level the density of states, per eV and atom and averaged over about 0.1 eV, is highest (1.46) at the lower end of that range. Within 1.5 eV of the Fermi level it is lowest (0.46) at +0.05 eV.", "The remaining notes are on the crystal's structure and ground state.", "The magnetic order is undecided, since the lowest states are too close to rank with confidence."]}, "run_times": {"this_property": ["Our DFT code, r²SCAN single point with density of states (9 atoms, 500 k-points, 2,916-point k-mesh for the density of states, spin-polarised): 2.0 min on 16 vCPUs (Intel Xeon)."]}}